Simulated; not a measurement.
{"formula": "Pd2AuZn3", "space_group": "P4/mmm", "property": "plasma frequency and Fermi velocity", "method": {"name": "r²SCAN", "program": "The DFT code and BoltzTraP2 26.3.1", "known_error": "In our tests on 28 metals, its plasma frequencies missed the measured ones by 13% in the median and were mostly too high, most of all in the magnets Fe and FeSn, at 1.7 and 2.6 times the measured."}, "notes": ["BoltzTraP2 interpolated the bands from 1360 irreducible k-points. The sums over the Fermi surface are at 300 K, without spin–orbit coupling. The plasma frequency is Drude's, unscreened. All electrons are taken to have one mean free path λ, which isn't calculated. Correlations that make electrons heavier are left out."], "structure": {"cell": {"a": 2.934, "c": 10.111}, "sites": [["Pd", "2g", 0, 0, 0.3396], ["Au", "1a", 0, 0, 0], ["Zn", "1d", 0.5, 0.5, 0.5], ["Zn", "2h", 0.5, 0.5, 0.1788]], "relaxed_in": "r²SCAN", "starting_structure": "a calculated one from the Alexandria database"}, "values": {"plasma_frequency_eV": 7.26, "rms_fermi_velocity_1e5_m_per_s": 10.4, "resistivity_times_mean_free_path_1e-16_ohm_m2": 10.4, "lowest_plasma_frequency_eV": 6.87, "highest_plasma_frequency_eV": 7.99, "resistivity_times_mean_free_path_along_best_axis_1e-16_ohm_m2": 9.56, "resistivity_times_mean_free_path_along_worst_axis_1e-16_ohm_m2": 10.9}, "ground_state": {"method": "r²SCAN", "program": "dft", "energy_above_hull_meV_per_atom": 12, "magnetic_order": "none"}, "notes_on_the_results": {"notes": ["The plasma frequency is 6.87 eV in the ab plane and 7.99 along c, with a root mean square of 7.26. On their own k-mesh, these sums have 0.27 states per eV and atom at the Fermi level.", "The resistivity times λ is 10.9 × 10⁻¹⁶ Ω m² in the ab plane and 9.56 along c, with a harmonic mean of 10.4."]}, "run_times": {"this_property": ["r²SCAN single point with band energies, 5 runs (6 atoms, 484 k-points): from 12 s (bands at 98 k-points) to 29 s (bands at 320 k-points) on 4 vCPUs (AMD EPYC), summing to 1.7 min.", "r²SCAN single point with band energies, 2 runs (6 atoms, 484 k-points): 9 s (bands at 546 k-points) and 9 s (bands at 1,360 k-points) on 16 vCPUs (AMD EPYC).", "BoltzTraP2, band interpolation and Boltzmann transport, 4 runs (6 atoms, 6 bands): from 10 s (98 irreducible k-points) to 19 s (1,360 irreducible k-points) on 4 vCPUs (AMD EPYC), summing to 53 s.", "Together these used 15 vCPU-minutes."]}}